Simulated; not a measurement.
{"formula": "GeNbTe4", "space_group": "Cmc2_1", "property": "plasma frequency and Fermi velocity", "method": {"name": "r²SCAN+rVV10", "program": "The DFT code and BoltzTraP2 26.3.1", "known_error": "In our tests on 28 metals, its plasma frequencies missed the measured ones by 13% in the median and were mostly too high, most of all in the magnets Fe and FeSn, at 1.7 and 2.6 times the measured."}, "notes": ["BoltzTraP2 interpolated the bands from 5340 irreducible k-points. The sums over the Fermi surface are at 300 K, without spin–orbit coupling. The plasma frequency is Drude's, unscreened. All electrons are taken to have one mean free path λ, which isn't calculated. Correlations that make electrons heavier are left out."], "caution": "The crystal's structure or ground state is in some doubt; see the notes after the results.", "structure": {"cell": {"a": 3.833, "b": 16.19, "c": 10.888}, "sites": [["Ge", "4a", 0, 0.2322, 0], ["Nb", "4a", 0, 0.3504, 0.1838], ["Te", "4a", 0, 0.0238, 0.7353], ["Te", "4a", 0, 0.1121, 0.4961], ["Te", "4a", 0, 0.2745, 0.7614], ["Te", "4a", 0, 0.3802, 0.4574]], "relaxed_in": "r²SCAN+rVV10", "starting_structure": "a calculated one from the Alexandria database"}, "values": {"plasma_frequency_eV": 1.96, "rms_fermi_velocity_1e5_m_per_s": 2.79, "resistivity_times_mean_free_path_1e-16_ohm_m2": 38.9, "lowest_plasma_frequency_eV": 1.56, "highest_plasma_frequency_eV": 2.41, "resistivity_times_mean_free_path_along_best_axis_1e-16_ohm_m2": 26.9, "resistivity_times_mean_free_path_along_worst_axis_1e-16_ohm_m2": 56.0}, "ground_state": {"method": "r²SCAN+rVV10", "program": "dft", "energy_above_hull_meV_per_atom": 57, "magnetic_order": "none"}, "notes_on_the_results": {"notes": ["The plasma frequency is 2.41 eV along c, 1.80 along a and 1.56 along b, with a root mean square of 1.96. On their own k-mesh, these sums have 0.53 states per eV and atom at the Fermi level.", "The resistivity times λ is 26.9 × 10⁻¹⁶ Ω m² along c, 45.2 along a and 56.0 along b, with a harmonic mean of 38.9.", "The remaining notes are on the crystal's structure and ground state.", "Started from a learned potential's guess instead, DFT relaxes the crystal into another form, with space group Cmc2_1 and 28.74 Å³ per atom, which is 5 meV per atom lower."]}, "run_times": {"this_property": ["r²SCAN+rVV10 single point with band energies, 15 runs (12 atoms, 144 k-points): from 18 s (bands at 54 k-points) to 2.4 min (bands at 1,335 k-points) on 16 vCPUs (Intel Xeon), summing to 23 min.", "BoltzTraP2, band interpolation and Boltzmann transport, 5 runs (12 atoms): from 2 s (4 bands, 54 irreducible k-points) to 26 s (5 bands, 2,019 irreducible k-points) on 4 vCPUs (AMD EPYC), summing to 37 s.", "BoltzTraP2, band interpolation and Boltzmann transport (12 atoms, 5 bands, 5,340 irreducible k-points): 86 s on 32 vCPUs (AMD EPYC).", "Together these used 7.1 vCPU-hours."]}}